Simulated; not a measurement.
{"formula": "KTlI2", "space_group": "R-3m", "property": "band gap", "method": {"name": "HSE06, without phonons or spin–orbit coupling, but for the values that name the coupling", "program": "dft", "known_error": "In our tests on ten halides of Tl or Pb, HSE06 without spin–orbit coupling missed the measured gap by 0.3 eV on average, either way."}, "notes": ["The change that spin–orbit coupling makes to the gap is from HSE06 made self-consistent with it.", "In our tests on five halides of Tl or Pb, HSE06's gap with the coupling was 0.4 to 1.0 eV narrower than the measured one.", "Coordinates of k are in the reciprocal axes of the conventional cell."], "values": {"band_gap_eV": 3.75, "gap_type": "direct", "valence_top_at": "zone-boundary point k = (0, 0, 1.5)", "conduction_bottom_at": "zone-boundary point k = (0, 0, 1.5)", "least_direct_gap_eV": 3.75, "band_gap_with_spin_orbit_eV": 3.37, "least_direct_gap_with_spin_orbit_eV": 3.37}, "structure": {"cell": {"a": 4.926, "c": 24.371}, "sites": [["K", "3a", 0, 0, 0], ["Tl", "3b", 0, 0, 0.5], ["I", "6c", 0, 0, 0.2504]], "relaxed_in": "r²SCAN+rVV10", "starting_structure": "a calculated one from the Alexandria database"}, "ground_state": {"method": "r²SCAN+rVV10", "program": "dft", "energy_above_hull_meV_per_atom": 15, "band_gap_eV": 3.36, "band_gap_with_spin_orbit_eV": 2.98, "magnetic_order": "none"}, "notes_on_the_results": {"notes": ["The remaining notes are on the crystal's structure and ground state.", "Another structure of this formula, one from OQMD in space group P4/mmm, lies 6 meV per atom below the crystal."]}, "run_times": {"this_property": ["HSE06 single point with band energies, 2 runs (4 atoms): 7 s (25 k-points, bands at 1 k-point) and 25 s (32 k-points, bands at 2 k-points) on 16 vCPUs (Intel Xeon).", "HSE06+SOC single point with band energies (4 atoms, 25 k-points, bands at 1 k-point): 2.1 min on 16 vCPUs (Intel Xeon).", "Together these used 42 vCPU-minutes."]}}